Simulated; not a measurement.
{"formula": "C5H18Cl3N5O3RuS", "space_group": "P2_1", "property": "orbital make-up of the electronic states", "method": {"name": "r²SCAN+rVV10, with Löwdin's projections of the states", "program": "our DFT code", "known_error": "In our tests on 61 crystals, our DFT code and VASP agreed within 0.05 eV on a centre and 1 point on a share nine times in ten, but another choice of orbitals often changes a share by 10 to 60% of itself, and typically moves a centre by 0.1 eV, or by 0.3 for an early metal's d and 0.7 for a metal's p."}, "notes": ["Our DFT code projects the states on free atoms' orbitals, made orthogonal by Löwdin's method, and our own script averages over energy, so counts and shares are approximate.", "A shell's centre is the mean energy of the middle 80% of its filled states, over all its element's atoms, and its marks are the means around their 10% and 90% points. Its count includes its share of the bonds, so a formally empty shell has one too.", "What a shell has below the lowest energy that is counted, as in the 2s bands of N, O and F, is left out, so its count can be short.", "Energies are from the valence-band top, and states are counted down to −12 eV. A shell may have gaps between its marks, so its centre is a mean and needn't be a level. Weight in a distant band can pull a mark far out, and the centre too.", "The shares of the highest filled and the lowest empty state are means over any states that are degenerate with them. Those within 0.3 eV can differ, since a flatter band nearby can outweigh that state.", "The rest of the states lies in shells that aren't named, such as most elements' outer s, or in no orbital, as between the atoms. Most metals' empty p shells aren't projected on, so their neighbours' counts and shares take in part of that weight.", "The remaining notes are on the crystal's structure and ground state.", "In a crystal of molecules, the gap in r²SCAN+rVV10 was typically 35 to 45% narrower than by G₀W₀ in our tests."], "values": {"filled_shells": {"Ru 4d": {"electrons_per_atom": 6.9, "centre_eV": -1.64, "lower_mark_eV": -6.1, "upper_mark_eV": 0.0}, "C 2p": {"electrons_per_atom": 2.6, "centre_eV": -5.73, "lower_mark_eV": -9.5, "upper_mark_eV": -2.2}, "O 2p": {"electrons_per_atom": 4.8, "centre_eV": -4.56, "lower_mark_eV": -7.9, "upper_mark_eV": -2.2}, "N 2p": {"electrons_per_atom": 4.0, "centre_eV": -6.16, "lower_mark_eV": -8.1, "upper_mark_eV": -3.0}, "H 1s": {"electrons_per_atom": 0.5, "centre_eV": -7.19, "lower_mark_eV": -8.4, "upper_mark_eV": -4.3}, "S 3p": {"electrons_per_atom": 2.4, "centre_eV": -6.84, "lower_mark_eV": -9.8, "upper_mark_eV": -3.7}, "Cl 3p": {"electrons_per_atom": 5.5, "centre_eV": -2.18, "lower_mark_eV": -5.4, "upper_mark_eV": -1.5}}, "shares_within_0.3_eV_of_the_valence_band_top_percent": {"Ru 4d": 91, "H 1s": 4, "Cl 3p": 2, "N 2p": 2, "the rest": 1}, "shares_within_0.3_eV_of_the_conduction_band_bottom_percent": {"S 3p": 32, "O 2p": 24, "C 2p": 19, "Ru 4d": 13, "N 2p": 5, "Cl 3p": 2, "H 1s": 1, "the rest": 4}, "shares_of_the_highest_filled_state_percent": {"Ru 4d": 90, "H 1s": 4, "Cl 3p": 4, "N 2p": 2, "the rest": 1}, "shares_of_the_lowest_empty_state_percent": {"S 3p": 29, "C 2p": 23, "O 2p": 22, "Ru 4d": 11, "N 2p": 7, "Cl 3p": 2, "H 1s": 1, "the rest": 4}}, "structure": {"cell": {"a": 7.039, "b": 10.532, "c": 9.916, "beta": 91.88}, "sites": [["Ru", "2a", 0.2154, -0.0004, 0.3117], ["C", "2a", 0.2953, 0.9359, 0.0203], ["C", "2a", 0.3832, 0.9341, 0.8979], ["C", "2a", 0.3887, 0.5813, 0.0078], ["C", "2a", 0.4536, 0.5063, 0.1146], ["C", "2a", 0.4856, 0.577, 0.889], ["O", "2a", 0.1089, 0.4242, 0.4955], ["O", "2a", 0.1205, 0.0721, 0.6094], ["O", "2a", 0.3793, 0.2558, 0.7431], ["N", "2a", 0.0336, 0.5322, 0.8086], ["N", "2a", 0.193, 0.8003, 0.2844], ["N", "2a", 0.2534, 0.2002, 0.3199], ["N", "2a", 0.3605, 0.0039, 0.1268], ["N", "2a", 0.4815, 0.9666, 0.4128], ["H", "2a", -0.0006, 0.5898, 0.8876], ["H", "2a", 0.0906, 0.7712, 0.2156], ["H", "2a", 0.1309, 0.581, 0.7546], ["H", "2a", 0.0959, 0.4522, 0.8482], ["H", "2a", 0.1603, 0.2468, 0.3791], ["H", "2a", 0.1667, 0.8809, 0.0324], ["H", "2a", 0.1683, 0.7555, 0.3736], ["H", "2a", 0.3212, 0.7662, 0.2549], ["H", "2a", 0.2636, 0.6404, 0.0159], ["H", "2a", 0.3105, 0.2553, 0.8275], ["H", "2a", 0.3869, 0.2266, 0.3529], ["H", "2a", 0.2323, 0.2375, 0.2251], ["H", "2a", 0.3096, 0.195, 0.6872], ["H", "2a", 0.3251, 0.8778, 0.8147], ["H", "2a", 0.4395, 0.4044, 0.6422], ["H", "2a", 0.4372, 0.6331, 0.8028], ["H", "2a", 0.4629, 0.923, 0.5031], ["H", "2a", 0.563, 0.0456, 0.4308], ["S", "2a", 0.0655, 0.9968, 0.4909], ["Cl", "2a", 0.1205, 0.2586, 0.9895], ["Cl", "2a", 0.2627, 0.7342, 0.6047], ["Cl", "2a", 0.3294, 0.501, 0.2605]], "relaxed_in": "r²SCAN+rVV10", "starting_structure": "a measured one from the Crystallography Open Database"}, "ground_state": {"method": "r²SCAN+rVV10", "program": "our DFT code", "energy_above_hull_meV_per_atom": 160, "magnetic_order": "none"}, "run_times": {"this_property": ["Our DFT code, r²SCAN+rVV10 single point with density of states (72 atoms, 36 k-points, 288-point k-mesh for the density of states): 3.7 min on 16 vCPUs (AMD EPYC)."]}}